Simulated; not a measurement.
{"formula": "ScTaV2O6", "space_group": "R3", "property": "orbital make-up of the electronic states", "method": {"name": "r²SCAN+U (U = 1 eV on V), with Löwdin's projections of the states", "program": "our DFT code", "known_error": "In our tests on eleven compounds of Cr to Ni, VASP's U, which acts on other orbitals than our DFT code's, gave the d states 1 to 9 points more of the valence edge, in one made the lowest empty state another band's, and moved the d states' centre up by up to 0.4 eV and the anion's p down by up to 0.6 in the five where those were compared, while another choice of orbitals often changes a share by 10 to 60% of itself."}, "notes": ["Our DFT code projects the states on free atoms' orbitals, made orthogonal by Löwdin's method, and our own script averages over energy, so counts and shares are approximate.", "A shell's centre is the mean energy of the middle 80% of its filled states, over all its element's atoms, and its marks are the means around their 10% and 90% points. Its count includes its share of the bonds, so a formally empty shell has one too.", "What a shell has below the lowest energy that is counted, as in the 2s bands of N, O and F, is left out, so its count can be short.", "Energies are from the valence-band top, and states are counted down to −12 eV. A shell may have gaps between its marks, so its centre is a mean and needn't be a level. Weight in a distant band can pull a mark far out, and the centre too.", "The U lowers the filled states of the shell that it acts on and raises the empty ones, so these figures depend on its size.", "The shares of the highest filled and the lowest empty state are means over any states that are degenerate with them. Those within 0.3 eV can differ, since a flatter band nearby can outweigh that state.", "The rest of the states lies in shells that aren't named, such as most elements' outer s, or in no orbital, as between the atoms. Most metals' empty p shells aren't projected on, so their neighbours' counts and shares take in part of that weight.", "The d shell of Sc is wide enough to take in part of the neighbours' states, so its weight in the filled states can be too high.", "These states are calculated without spin–orbit coupling, which would split Ta 5d.", "The remaining notes are on the crystal's structure and ground state.", "In our tests on oxides, the gap in r²SCAN with a U missed measured ones by 0.5 eV on average, and was about as often too wide as too narrow.", "r²SCAN+U can choose the wrong magnetic order, or give one to a crystal that really has none."], "caution": "The crystal's structure or ground state is in some doubt; see the notes after the results.", "structure": {"cell": {"a": 5.225, "c": 14.32}, "sites": [["Sc", "3a", 0, 0, 0], ["Ta", "3a", 0, 0, 0.4961], ["V", "3a", 0, 0, 0.2979], ["V", "3a", 0, 0, 0.7978], ["O", "9b", 0.0304, 0.6892, 0.5613], ["O", "9b", 0.0417, 0.3651, 0.0658]], "relaxed_in": "r²SCAN+U (U = 1 eV on V)", "starting_structure": "a calculated one from the Alexandria database"}, "values": {"filled_shells": {"Sc 3d": {"electrons_per_atom": 1.2, "centre_eV": -5.36, "lower_mark_eV": -7.2, "upper_mark_eV": -1.7}, "Ta 5d": {"electrons_per_atom": 2.4, "centre_eV": -6.51, "lower_mark_eV": -7.4, "upper_mark_eV": -3.2}, "V 3d": {"electrons_per_atom": 3.4, "centre_eV": -1.27, "lower_mark_eV": -5.9, "upper_mark_eV": -0.1}, "O 2p": {"electrons_per_atom": 5.0, "centre_eV": -5.22, "lower_mark_eV": -7.1, "upper_mark_eV": -3.7}}, "shares_within_0.3_eV_of_the_valence_band_top_percent": {"V 3d": 84, "O 2p": 11, "Ta 5d": 2, "Sc 3d": 2, "the rest": 1}, "shares_within_0.3_eV_of_the_conduction_band_bottom_percent": {"Ta 5d": 53, "Sc 3d": 16, "V 3d": 15, "O 2p": 11, "the rest": 4}, "shares_of_the_highest_filled_state_percent": {"V 3d": 88, "O 2p": 10, "the rest": 2}, "shares_of_the_lowest_empty_state_percent": {"Ta 5d": 54, "V 3d": 18, "Sc 3d": 15, "O 2p": 9, "the rest": 4}}, "ground_state": {"method": "r²SCAN+U", "program": "our DFT code", "energy_above_hull_meV_per_atom": 6, "magnetic_order": "ferrimagnetic"}, "notes_on_the_results": {"notes": ["The remaining notes are on the crystal's structure and ground state.", "The lowest calculated mixture of competing phases rests on the fitted energy of V, with which that metal's compounds are usually off by 0.1 eV for each of its atoms, and seldom by over 0.3. Alloys and other metal-rich compounds of V are left out in r²SCAN+U, and one of them might lower the mixture.", "Its opposed V moments are equal, as in an antiferromagnet, and it counts as ferrimagnetic only because no symmetry relates their sites."]}, "run_times": {"this_property": ["Our DFT code, r²SCAN+U single point with density of states (10 atoms, 6×6×6 k-mesh, 13×13×13 k-mesh for the density of states, spin-polarised): 50 s on 16 vCPUs (AMD EPYC)."]}}